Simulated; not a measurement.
{"formula": "Tl2CeBr5", "space_group": "Pnma", "property": "a calculation that gave no result", "of": {"calculation": "a core-hole calculation", "settings": {"element": "Br"}}, "method": {"name": "a core-hole calculation in r²SCAN, for the crystal as relaxed in r²SCAN+U (U = 1 eV on Ce)", "program": "VASP 6.6.1"}, "notes": ["The remaining notes are on the crystal's structure and ground state.", "In our tests on UO₂, CeO₂ and CeF₃, the gap in r²SCAN+U was about 1 to 3 eV too narrow (against the measured gaps in Chen and Kaltsoyannis, J. Phys. Chem. C 126, 11426, 2022; Lukens et al., Chemical Science, 2023; and Itoh et al., Journal of Luminescence, 2009).", "r²SCAN+U can choose the wrong magnetic order, or give one to a crystal that really has none."], "caution": "The crystal's structure or ground state is in some doubt; see the notes after the results.", "structure": {"cell": {"a": 13.401, "b": 9.298, "c": 8.525}, "sites": [["Tl", "8d", 0.1704, 0.0071, 0.0609], ["Ce", "4c", 0.0057, 0.25, 0.5749], ["Br", "4c", 0.0052, 0.25, 0.9298], ["Br", "4c", 0.1876, 0.25, 0.381], ["Br", "4c", 0.2912, 0.25, 0.8412], ["Br", "8d", 0.0746, 0.5453, 0.6723]], "relaxed_in": "r²SCAN+U (U = 1 eV on Ce)", "starting_structure": "a calculated one from the Alexandria database"}, "ground_state": {"method": "r²SCAN+U", "program": "our DFT code", "energy_above_hull_meV_per_atom": 0, "magnetic_order": "ferromagnetic", "kind_of_order_is_decided_in_this_method": false}, "notes_on_the_results": {"notes": ["The electrons did not reach self-consistency.", "The remaining notes are on the crystal's structure and ground state.", "The magnetic order is undecided, since the lowest states are too close to rank with confidence.", "The gap depends on the order: in r²SCAN+U and on the same k-points, another state, with opposed spins and no net moment, has a gap that is 0.07 eV wider."]}, "run_times": {"this_calculation": ["VASP, r²SCAN ground state with its core levels (32 atoms, 36 k-points, spin-polarised): 40 min on 16 vCPUs (AMD EPYC).", "VASP, r²SCAN ΔSCF core-level binding energy from a ground state and a core-hole run, with its SCF unconverged (64 atoms, 4 k-points, spin-polarised): 5.5 h on 16 vCPUs (AMD EPYC).", "Together these used 99 vCPU-hours."]}}